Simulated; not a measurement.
{"formula": "Ba4SrCa", "space_group": "P2/m", "property": "magnetic moments under pressure", "method": {"name": "r²SCAN, from cells of slightly less and more volume with the shape and atoms relaxed, at 0 K", "program": "dft", "known_error": "In our tests of r²SCAN on three strongly magnetic metals, the net moment's fall with pressure was within 12% of the measured one in two of them, but three times too small in YFe₂, and in 29 crystals whose d ln m/d ln V was 1 or more, another meta-GGA found no magnetic order in half, and typically differed by a factor of two in the rest."}, "caution": "Some of these results are doubtful; see the notes after them.", "structure": {"cell": {"a": 4.248, "b": 6.91, "c": 12.11, "beta": 88.45}, "sites": [["Ba", "2m", 0.3431, 0, 0.6623], ["Ba", "2n", 0.3405, 0.5, 0.1697], ["Sr", "1a", 0, 0, 0], ["Ca", "1f", 0, 0.5, 0.5]], "relaxed_in": "r²SCAN", "starting_structure": "a calculated one from the Alexandria database"}, "values": {"log_moment_slope_with_log_volume": 0.4, "hydrostatic_bulk_modulus_GPa": 9.8}, "ground_state": {"method": "r²SCAN", "program": "dft", "energy_above_hull_meV_per_atom": 15, "magnetic_order": "antiferromagnetic", "kind_of_order_is_decided_in_this_method": false}, "notes_on_the_results": {"notes": ["With 2% less and more volume (steps of 0.02 in ln V), and the shape and atoms relaxed, in the same magnetic order, the pressure changes by +0.20 and −0.19 GPa, which is a bulk modulus of 9.8 GPa. Each 1% of volume changes a by 0.34%, b by 0.29% and c by 0.38%, and the angles too.", "The integral of the spin density's size, which is 0.55 μB per atom, changes by −0.85% when squeezed and by +0.75% when stretched, so d ln m/d ln V is 0.40.", "Its elastic constants didn't settle whether the structure is mechanically stable, and these results are for it with its symmetry kept.", "The remaining notes are on the crystal's structure and ground state.", "Only some starts reach its moments, and DFT often gives such a metal moments that the real one lacks, so this one's may not be real.", "In the search of magnetic orders, one start lost its moments as it relaxed, and ended about 11 meV per atom below the ground state that is given, in another structure. So the crystal has a lower form."]}, "run_times": {"this_property": ["r²SCAN relaxation in a fixed cell, 9 runs (12 atoms, 120 k-points, spin-polarised): from 46 s (1 step) to 2.4 min (3 steps) on 16 vCPUs, summing to 12 min."]}}